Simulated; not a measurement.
{"formula": "La2PtO2", "space_group": "I4/mmm", "property": "spin–orbit splittings at the band edges", "method": {"name": "r²SCAN with spin–orbit coupling", "program": "dft", "known_error": "In our tests on 11 semiconductors with no atom heavier than tellurium, r²SCAN's split-off energies were typically 5% under the measured ones (in Carrier and Wei, arXiv:cond-mat/0403409), while its gaps are usually too narrow, and its spin splittings have had only one test against measurement (Sakano et al., arXiv:1205.3005)."}, "notes": ["The bands, and so the gap, were made self-consistent with spin–orbit coupling, with no atom moved.", "The crystal has an inversion, which with time reversal keeps every level twofold, so no band's spins are split.", "Coordinates of k are in the reciprocal axes of the conventional cell.", "The remaining notes are on the crystal's structure and ground state.", "In our tests on compounds of Rh, Ir, Pd, Pt or Au with oxygen or a halogen, the gap in r²SCAN was typically 30 to 50% narrower than HSE06's, which may itself be too wide.", "With spin–orbit coupling a gap in r²SCAN is usually too narrow, so it needn't be nearer the real one than the gap without."], "values": {"r²SCAN_gap_without_the_coupling_eV": 1.38, "r²SCAN_gap_with_the_coupling_eV": 1.11, "valence_top_at": "zone-boundary point k = (0.5, 0.5, 0)", "conduction_bottom_at": "zone-boundary point k = (0.5, 0.5, 0)", "valence_spin_splitting_meV": 0, "valence_spin_splitting_coefficient_α_eV_Å": 0, "conduction_spin_splitting_meV": 0, "conduction_spin_splitting_coefficient_α_eV_Å": 0}, "structure": {"cell": {"a": 3.958, "c": 12.81}, "sites": [["La", "4e", 0, 0, 0.3496], ["Pt", "2a", 0, 0, 0], ["O", "4d", 0, 0.5, 0.25]], "relaxed_in": "r²SCAN", "starting_structure": "a calculated one from the Alexandria database"}, "ground_state": {"method": "r²SCAN", "program": "dft", "energy_above_hull_meV_per_atom": 94, "magnetic_order": "none"}, "notes_on_the_results": {"notes": ["Without the coupling, neither edge is a threefold level that lies clear of the other bands, so no split-off energy is given."]}, "run_times": {"this_property": ["r²SCAN+SOC single point with band energies (5 atoms, 100 k-points, with a search for the band edges over many further k-points): 8 s on 16 vCPUs (AMD EPYC)."]}}